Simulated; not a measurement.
{"formula": "Mg7IrPt2", "space_group": "P3m1", "property": "plasma frequency and Fermi velocity", "method": {"name": "r²SCAN", "program": "The DFT code and BoltzTraP2 26.3.1", "known_error": "In our tests on 28 metals, its plasma frequencies missed the measured ones by 13% in the median and were mostly too high, most of all in the magnets Fe and FeSn, at 1.7 and 2.6 times the measured."}, "notes": ["BoltzTraP2 interpolated the bands from 119 irreducible k-points. The sums over the Fermi surface are at 300 K, without spin–orbit coupling. The plasma frequency is Drude's, unscreened. All electrons are taken to have one mean free path λ, which isn't calculated. Correlations that make electrons heavier are left out."], "structure": {"cell": {"a": 4.497, "c": 10.764}, "sites": [["Mg", "1a", 0, 0, 0], ["Mg", "1a", 0, 0, 0.2557], ["Mg", "1a", 0, 0, 0.5215], ["Mg", "1b", "1/3", "2/3", 0.3699], ["Mg", "1b", "1/3", "2/3", 0.8507], ["Mg", "1c", "2/3", "1/3", 0.1414], ["Mg", "1c", "2/3", "1/3", 0.6771], ["Ir", "1b", "1/3", "2/3", 0.1114], ["Pt", "1a", 0, 0, 0.7603], ["Pt", "1c", "2/3", "1/3", 0.4145]], "relaxed_in": "r²SCAN", "starting_structure": "a calculated one from the Alexandria database"}, "values": {"plasma_frequency_eV": 4.98, "rms_fermi_velocity_1e5_m_per_s": 7.64, "resistivity_times_mean_free_path_1e-16_ohm_m2": 17.1, "lowest_plasma_frequency_eV": 4.19, "highest_plasma_frequency_eV": 5.33, "resistivity_times_mean_free_path_along_best_axis_1e-16_ohm_m2": 14.9, "resistivity_times_mean_free_path_along_worst_axis_1e-16_ohm_m2": 24.5}, "ground_state": {"method": "r²SCAN", "program": "dft", "energy_above_hull_meV_per_atom": 61, "magnetic_order": "none"}, "notes_on_the_results": {"notes": ["The plasma frequency is 5.33 eV in the ab plane and 4.19 along c, with a root mean square of 4.98. On their own k-mesh, these sums have 0.31 states per eV and atom at the Fermi level.", "The resistivity times λ is 14.9 × 10⁻¹⁶ Ω m² in the ab plane and 24.5 along c, with a harmonic mean of 17.1."]}, "run_times": {"this_property": ["r²SCAN single point with band energies (10 atoms, 243 k-points, bands at 60 k-points): 24 s on 4 vCPUs (AMD EPYC).", "r²SCAN single point with band energies, 2 runs (10 atoms, 243 k-points): 9 s (bands at 119 k-points) and 25 s (bands at 320 k-points) on 16 vCPUs (AMD EPYC).", "BoltzTraP2, band interpolation and Boltzmann transport, 2 runs (10 atoms, 5 bands): 12 s (60 irreducible k-points) and 15 s (119 irreducible k-points) on 4 vCPUs (AMD EPYC).", "Together these used 12 vCPU-minutes."]}}